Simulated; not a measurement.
{"formula": "TaS2", "space_group": "R3m", "property": "a calculation that gave no result", "of": {"calculation": "a core-hole calculation", "settings": {"element": "Ta", "functional": "hse06"}}, "method": {"name": "a core-hole calculation in HSE06, for the crystal as relaxed in r²SCAN+rVV10", "program": "dft"}, "notes": ["The remaining notes are on the crystal's structure and ground state.", "The magnetic orders were compared without spin–orbit coupling, which is strong on Ta, and can change which is lowest."], "caution": "The crystal's structure or ground state is in some doubt; see the notes after the results.", "structure": {"cell": {"a": 3.327, "c": 18.452}, "sites": [["Ta", "3a", 0, 0, 0], ["S", "3a", 0, 0, 0.2491], ["S", "3a", 0, 0, 0.4178]], "relaxed_in": "r²SCAN+rVV10", "starting_structure": "a calculated one from the Materials Project"}, "ground_state": {"method": "r²SCAN+rVV10", "program": "dft", "energy_above_hull_meV_per_atom": 0, "magnetic_order": "ferromagnetic", "kind_of_order_is_decided_in_this_method": false}, "notes_on_the_results": {"notes": ["The DFT code gave no binding energy, since with the hole the supercell's moments or occupations changed by more than it allows for a hole.", "The remaining notes are on the crystal's structure and ground state.", "The magnetic order is undecided, since the lowest states are too close to rank with confidence. DFT often gives a metal weak moments that the real one lacks, so this one's may not be real."]}, "run_times": {"this_calculation": ["HSE06 single point (3 atoms, 512 k-points, spin-polarised): 1.9 min on 16 vCPUs (AMD EPYC).", "HSE06 ΔSCF core-level binding energy from a ground state and a core-hole run, with its final state rejected (48 atoms, 32 k-points, spin-polarised): 66 min on 32 vCPUs (Intel Xeon).", "Together these used 36 vCPU-hours."]}}